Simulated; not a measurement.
{"formula": "Ca3Ce2ThP6", "space_group": "C2/m", "property": "refractive index and optical absorption", "method": {"name": "r²SCAN+rVV10 by independent particles, moved to HSE06's gap, without excitons, local fields, phonons or spin–orbit coupling", "program": "dft", "known_error": "In our tests on 54 crystals with direct gaps over 1.2 eV, it missed the refractive index measured below the gap by 3% on average, while Abbe numbers were about a quarter too high, and absorption near the edge was often only half the measured."}, "notes": ["r²SCAN+rVV10 misplaces the f levels of Ce, so the transitions from or to them are unreliable.", "The onsets share the error of HSE06's gap. In our three tests on gaps that end in an empty f level, HSE06 without spin–orbit coupling lay 0 to 1.1 eV above the measured optical gap.", "The remaining notes are on the crystal's structure and ground state.", "r²SCAN leaves the 4f electron of trivalent Ce at the Fermi level, which can make an insulator a metal. A partly filled 4f shell has several states in r²SCAN, and a calculation can end in one that is up to 0.1 eV per atom above the lowest."], "caution": "Some of these results are doubtful; see the notes after them.", "values": {"refractive_index_at_long_wavelengths": 3.51, "electronic_permittivity": 12.3, "refractive_index_at_589_nm": 3.51, "refractive_index_at_589_nm_by_polarisation": {"along b": 3.73, "at 4° from c": 3.06, "nearly perpendicular to the bc plane": 3.72}, "birefringence_at_long_wavelengths": 0.314, "birefringence_at_589_nm": 0.669, "abbe_number": null, "onset_of_direct_absorption_at_1_per_μm_eV": 1.45, "onset_above_band_gap_eV": 0.4, "onset_of_direct_absorption_at_10_per_μm_eV": 1.58, "direct_absorption_at_589_nm_per_μm": 52, "efficiency_of_an_ideal_solar_cell_0.5_μm_thick_by_direct_absorption_percent": 21.6}, "structure": {"cell": {"a": 7.185, "b": 12.444, "c": 7.074, "beta": 109.79}, "sites": [["Ca", "2a", 0, 0, 0], ["Ca", "4g", 0, 0.3335, 0], ["Ce", "4h", 0, 0.1667, 0.5], ["Th", "2d", 0, 0.5, 0.5], ["P", "4i", 0.241, 0, 0.7358], ["P", "8j", 0.2472, 0.3312, 0.735]], "relaxed_in": "r²SCAN+rVV10", "starting_structure": "a calculated one from the Alexandria database"}, "ground_state": {"method": "r²SCAN+rVV10", "program": "dft", "energy_above_hull_meV_per_atom": 1, "magnetic_order": "none"}, "notes_on_the_results": {"notes": ["Every transition is moved up by 0.44 eV, which makes the least direct gap 1.34 eV, as in HSE06. The band gap in HSE06 is 1.05 eV, and without phonons nothing is absorbed between the two.", "The transition across r²SCAN+rVV10's least direct gap, at Γ, is forbidden or nearly so: its Kane energy 2|p|²/m is under 0.01 eV. The first transition at that point whose mean Kane energy is 1 eV or more lies 1.71 eV higher.", "The polarisations' onsets lie close together: their spread, from where one reaches 1 per μm to where all do, is 0.03 eV.", "Up to 8 eV, the mean ε₂, smoothed by 0.1 eV, has peaks of 17 at 1.8 eV, 7.3 at 4.3 eV and 9.3 at 6.4 eV.", "Light of 589 nm lies above the direct gap, so the index there is the real part of a complex one, which we haven't tested and which can change fast with the wavelength. The mean index doesn't rise from 656 nm to 486, where it is 3.99 and 2.90, so it has no Abbe number.", "Sunlight (AM1.5G) offers 45.6 mA/cm² above the band gap of 1.05 eV, of which a film 500 nm thick on a mirror, with no reflection at its front, absorbs 31.3 by direct transitions. With only the radiative loss of a perfect absorber with that gap, a film's efficiency would be 21.6%.", "Spin–orbit coupling, which is left out, narrows the least direct gap by 0.05 eV, and may move the onsets by as much.", "The remaining notes are on the crystal's structure and ground state.", "At its size, the gap in r²SCAN+rVV10 is typically 20 to 40% too narrow, by our tests, and can be under half the real one.", "Its Ce comes out tetravalent, with no moment, which is doubtful in a compound without N, O, F or Cl: in our tests Ce was trivalent in all 30 such compounds that had a gap and a measured structure, though most of their formulas ask for that. So the real crystal, if it exists, may have moments on Ce, and then a narrower gap or none, whatever the method's usual error."]}, "run_times": {"this_property": ["HSE06 single point with band energies (12 atoms, 4×4×4 k-mesh, bands at 2 k-points): 2.6 min on 16 vCPUs (AMD EPYC).", "r²SCAN+rVV10 single point with independent-particle optics (12 atoms, 5×5×5 k-mesh, 154 bands, k·p interpolation between the k-points): 69 s on 16 vCPUs (Intel Xeon).", "r²SCAN+rVV10 single point with independent-particle optics (12 atoms, 5×5×5 k-mesh, 1 k-point for the optics, 70 empty bands): 16 s on 16 vCPUs (AMD EPYC).", "Together these used 65 vCPU-minutes."]}}